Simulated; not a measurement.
{"subject": "Diffusion of one Nb adatom at an A step (with a square microfacet) of Pt(111)", "series": ["Adatoms at an A step (with a square microfacet) of Pt(111), in which the adatom changes", "Nb adatoms at an A step (with a square microfacet) of metals' close-packed faces, in which the substrate's metal changes"], "substrate": "The cell has Pt₈₀ and one adatom, in 11.08 × 11.42 Å at 90°, and is 24.5 Å high. It was cut from the fcc crystal (a = 3.918 Å in PBEsol), with close-packed rows along x, and its lowest 40 atoms are held. The slab is the vicinal (3 2 2) face, whose straight steps have no kinks and lie only four or five rows apart. The clean slab was relaxed in each semilocal method, also from one random shake, which found nothing lower by over 0.02 eV. No other reconstruction was tried, whatever the real face does.", "method": {"PBEsol": "Plane-wave PAW in the DFT code, with a cutoff of 420 eV (the middle of a smooth one), 3 × 3 k-points centred on Γ, Gaussian smearing of 0.15 eV extrapolated to zero, and a dipole correction. Spin is collinear, with a free moment. Each site and saddle is converged to 0.03 eV/Å on DFT's own forces, and each saddle's DFT curvature along its path is negative or nearly zero, unless a doubt says otherwise. Forces had an SCF tolerance of 1e-6 eV an atom, which is looser than the default. Each energy had the default, and the program's search for lower electronic states. In a magnetic slab that search keeps the order of the slab's moments.", "r²SCAN+rVV10": "Converged in the same way at its own lattice constant (+0.2%), with a cutoff of 570 eV. Its points began at PBEsol's, and it had no search of its own for other sites or paths.", "RPBE": "Converged in the same way at its own lattice constant (+1.9%), with a cutoff of 420 eV. Its points began at PBEsol's, and it had no search of its own for other sites or paths.", "search": "The learned potential PET-MAD-S v1.6.0 and then PET-OMAD-S v1.0.0, corrected to this case's 35 PBEsol points, proposed the structures. From 19 unlike places it found 5 sites and traced 3 paths between sites, and 2 exchanges with one surface atom, of which DFT followed the lowest if it came within about 0.6 eV of the hops. Every energy here is DFT's, but which sites a saddle joins, and the stability of each point in other directions, rest on that corrected potential.", "left_out": "The energies have no zero-point or thermal part, and no spin–orbit coupling. The cell is neutral, and the surface has no defects but those named."}, "known_errors": ["Against 5 measured barriers along steps, r²SCAN+rVV10's median error is 35% (0.27 eV), and against 10 measured Ehrlich–Schwoebel barriers it is 0.15 eV (120% of their mean size), with 0.68 eV the worst. PBEsol's are 39% and 136%, and RPBE's 30% and 98%. Always guessing the median measured value would err by 18% and 0.05 eV (44%), so both miss our marks. It was noticed afterwards that one measured descent probably counts from a trap at the step's brink. Counted so, r²SCAN+rVV10's median error falls to 0.10 eV (85%), which still misses. Real steps have kinks, at which descent can be easier. On flat faces, mostly of metals, r²SCAN+rVV10's barriers have a median error of 26% against 87 measurements, which misses our mark of 20%.", "Against 26 measured adsorption energies of metal atoms, nearly all on metals, r²SCAN+rVV10's median error is 26% (0.53 eV; always guessing the measured median gives 15%), and it binds too strongly in 21. That misses our mark of 10%.", "A harder search from other starts, begun on another potential, was made for 7 random cases of this sort (1 slower one had not ended, and may do worse). It changed none of 27 barriers by over 0.03 eV, and 1 more had a value in only one of the searches. Rearranged structures are only met by chance, and it met one over 0.1 eV below the usual search's lowest in none of those cases.", "In 4 random cases at steps, one more layer with a finer k-mesh and more vacuum changed barriers by a mean of 0.02 eV (4% of their mean size) and at most 0.05 eV, and adsorption energies by a mean of 0.01 eV (1% or less of their mean size) and at most 0.01 eV. It changed one case's Ehrlich–Schwoebel barriers by more, from +0.09 to -0.06 eV by a hop, and from -0.07 to -0.16 by exchange. Wider terraces weren't tried. "], "meanings": "An adsorption energy is from the clean slab and the free atom, and is negative where the atom binds. The terrace's hop runs along the step, between the first and second rows behind the edge's own. A barrier for descending counts from the lowest site at the brink, or from the terrace's if the brink has none. An Ehrlich–Schwoebel barrier is the descent's saddle less that of the terrace's hop. In an exchange the adatom takes the place of an atom of the edge, and pushes it out to the step's foot. Exchange on the terrace and along the foot isn't covered, though on some (100) faces it is the terrace's easier move.", "doubts": ["Some of these results are doubtful; see the notes after them."], "energies_eV": {"barrier for hopping along the step's foot": {"PBEsol": 1.027, "r²SCAN+rVV10": 0.97, "RPBE": 0.914}, "barrier for descending by a hop": {"PBEsol": 1.289, "r²SCAN+rVV10": 1.17, "RPBE": 1.201}, "Ehrlich–Schwoebel barrier, by a hop": {"PBEsol": 0.971, "r²SCAN+rVV10": 0.935, "RPBE": 0.959}, "barrier for descending by exchange": {"PBEsol": 0.042, "r²SCAN+rVV10": 0.009, "RPBE": 0.015}, "Ehrlich–Schwoebel barrier, by exchange": {"PBEsol": -0.276, "r²SCAN+rVV10": -0.227, "RPBE": -0.227}, "energy at the step's foot, from the terrace": {"PBEsol": -1.61}, "adsorption energy at the step's foot": {"PBEsol": -9.144, "r²SCAN+rVV10": -8.366, "RPBE": -7.722}, "adsorption energy in the rearranged structure": {"PBEsol": -9.549}}, "agreement_between_methods": ["The barrier for hopping along the step's foot spans 0.113 eV among these 3 methods, or 12% of their mean size.", "The adsorption energy at the step's foot spans 1.422 eV among these 3 methods, or 17% of their mean size.", "Of descent by a hop and descent by exchange, descent by exchange is lower in PBEsol, r²SCAN+rVV10 and RPBE.", "They agree on the sign of each energy that more than one of them gives."], "rates_per_second": {"about": "At 25, 100, 250 and 400 °C, for crossing one copy of that saddle from the site that its barrier counts from, by transition-state theory with no tunnelling or recrossing. Every method takes PBEsol's prefactors, which treat the adatom alone, on a held slab, as a quantum harmonic oscillator. The prefactors haven't been checked against measurements, and an error of 0.1 eV in a barrier changes a rate 49-fold at 25 °C and 5.6-fold at 400 °C.", "hopping on the terrace": {"prefactor": "4.0e12, 4.0e12, 4.0e12, 4.0e12 (from vibrations of 4.7, 4.8 and 7.7 THz at the site, and 5.8 and 7.5 THz across the saddle)", "note": "The barrier is under 3 kT from 250 °C in RPBE, and from 400 °C in PBEsol and r²SCAN+rVV10. The motion is then no longer by separate hops, and the rate is only a scale.", "PBEsol": "5.6e9, 2.1e10, 9.4e10, 2.2e11", "r²SCAN+rVV10": "8.3e9, 2.9e10, 1.2e11, 2.6e11", "RPBE": "2.1e10, 6.0e10, 2.0e11, 3.9e11", "fastest_over_slowest": "3.8, 2.9, 2.1, 1.8"}, "hopping along the step's foot": {"prefactor": "4.8e12, 4.8e12, 4.8e12, 4.7e12 (from vibrations of 4.5, 4.7 and 6.6 THz at the site, and 4.2 and 7.1 THz across the saddle)", "PBEsol": "2.1e-5, 6.4e-2, 6.1e2, 9.7e4", "r²SCAN+rVV10": "1.9e-4, 3.8e-1, 2.2e3, 2.6e5", "RPBE": "1.7e-3, 2.2e0, 7.4e3, 6.8e5", "fastest_over_slowest": "81, 34, 12, 7"}, "descending by a hop": {"prefactor": "3.9e12, 3.9e12, 3.9e12, 3.9e12 (from vibrations of 4.6, 4.8 and 7.3 THz at the site, and 6.3 and 6.6 THz across the saddle)", "PBEsol": "6.3e-10, 1.5e-5, 1.5e0, 8.6e2", "r²SCAN+rVV10": "6.5e-8, 6.1e-4, 2.1e1, 6.7e3", "RPBE": "1.9e-8, 2.3e-4, 1.0e1, 3.9e3", "fastest_over_slowest": "1.0e2, 40, 14, 7.8"}, "descending by exchange": {"prefactor": "4.0e12, 4.0e12, 4.0e12, 4.0e12 (assumed to be that for hopping on the terrace, so these rates may be tenfold off or more)", "note": "The barrier is under 3 kT from 25 °C in PBEsol, r²SCAN+rVV10 and RPBE. The motion is then no longer by separate hops, and the rate is only a scale.", "PBEsol": "7.9e11, 1.1e12, 1.6e12, 1.9e12", "r²SCAN+rVV10": "2.8e12, 3.0e12, 3.3e12, 3.4e12", "RPBE": "2.2e12, 2.5e12, 2.9e12, 3.1e12", "fastest_over_slowest": "3.6, 2.8, 2.1, 1.8"}}, "sites_and_saddles_in_PBEsol": {"terrace site": {"nearest_neighbours_A": "3 Pt at 2.36", "distance_beyond_the_edge's_row_A": -3.0, "height_over_the_edge's_row_A": 1.8, "most_displaced_atom_of_the_slab": "Pt, by 0.27 Å", "adatom's_Bader_charge_e": 1.29, "adatom's_Hirshfeld_moment_muB": 0.0, "change_in_the_work_function_eV": -1.04, "atoms_around_the_adatom_A": "Nb 0.00 0.00 0.00; Pt 1.55 -1.16 -1.35; Pt -1.55 -1.16 -1.35; Pt 0.00 1.39 -1.91; Pt 0.00 -3.37 -1.16; Pt 2.78 1.23 -1.93; Pt -2.79 1.23 -1.93; Pt 0.00 -0.84 -3.77"}, "saddle on the terrace": {"nearest_neighbours_A": "1 Pt at 2.32, 1 Pt at 2.33, 1 Pt at 2.57", "distance_beyond_the_edge's_row_A": -3.47, "height_over_the_edge's_row_A": 1.76, "most_displaced_atom_of_the_slab": "Pt, by 0.43 Å", "adatom's_Bader_charge_e": 1.31, "adatom's_Hirshfeld_moment_muB": 0.0, "change_in_the_work_function_eV": -0.96, "adatom's_rough_share_of_the_motion_along_the_path": 0.75, "atoms_around_the_adatom_A": "Nb 0.00 0.00 0.00; Pt 0.72 -1.82 -1.25; Pt -1.03 0.98 -1.85; Pt 1.88 0.75 -1.58; Pt -2.14 -1.42 -1.16; Pt 0.51 3.10 -2.25; Pt -0.84 -1.28 -3.64; Pt 3.39 -1.58 -1.34; Pt -0.89 -3.88 -1.03; Pt -3.69 0.82 -1.82"}, "site at the brink": {"energy_over_the_terrace_site_eV": -0.149, "nearest_neighbours_A": "2 Pt at 2.36, 1 Pt at 2.37", "distance_beyond_the_edge's_row_A": -0.54, "height_over_the_edge's_row_A": 1.65, "most_displaced_atom_of_the_slab": "Pt, by 0.34 Å", "adatom's_Bader_charge_e": 1.25, "adatom's_Hirshfeld_moment_muB": 0.0, "change_in_the_work_function_eV": -1.03, "atoms_around_the_adatom_A": "Nb 0.00 0.00 0.00; Pt -1.58 -1.10 -1.37; Pt 1.58 -1.10 -1.37; Pt 0.00 1.52 -1.82; Pt -2.76 1.37 -1.81; Pt 2.76 1.37 -1.81; Pt 0.00 -0.81 -3.63"}, "saddle of the descent by a hop": {"energy_over_the_terrace_site_eV": 1.14, "nearest_neighbours_A": "2 Pt at 2.28", "distance_beyond_the_edge's_row_A": 0.93, "height_over_the_edge's_row_A": 1.48, "most_displaced_atom_of_the_slab": "Pt, by 0.29 Å", "adatom's_Bader_charge_e": 1.12, "adatom's_Hirshfeld_moment_muB": 0.56, "cell's_moment_muB": 0.33, "change_in_the_work_function_eV": -1.13, "adatom's_rough_share_of_the_motion_along_the_path": 0.92, "atoms_around_the_adatom_A": "Nb 0.00 0.00 0.00; Pt -1.62 0.49 -1.53; Pt 1.62 0.49 -1.53; Pt 0.00 2.77 -1.90; Pt 0.00 0.63 -3.77; Pt -1.39 -1.69 -3.15; Pt 1.39 -1.69 -3.15"}, "saddle of the descent by exchange": {"energy_over_the_terrace_site_eV": -0.107, "nearest_neighbours_A": "1 Pt at 2.32, 1 Pt at 2.37, 1 Pt at 2.50", "distance_beyond_the_edge's_row_A": -0.62, "height_over_the_edge's_row_A": 1.49, "most_displaced_atom_of_the_slab": "Pt, by 0.87 Å", "adatom's_Bader_charge_e": 1.31, "adatom's_Hirshfeld_moment_muB": 0.0, "change_in_the_work_function_eV": -0.93, "adatom's_rough_share_of_the_motion_along_the_path": 0.36, "atoms_around_the_adatom_A": "Nb 0.00 0.00 0.00; Pt -1.20 -1.60 -1.16; Pt 0.71 1.49 -1.70; Pt 1.99 -0.92 -1.20; Pt -2.02 1.25 -1.51; Pt 0.61 -0.87 -3.48; Pt -3.69 -0.98 -1.26; Pt 3.46 1.37 -1.67"}, "site at the step's foot": {"energy_over_the_terrace_site_eV": -1.61, "nearest_neighbours_A": "2 Pt at 2.48, 2 Pt at 2.56, 1 Pt at 2.64", "distance_beyond_the_edge's_row_A": 2.34, "height_over_the_edge's_row_A": -0.07, "most_displaced_atom_of_the_slab": "Pt, by 0.25 Å", "adatom's_Bader_charge_e": 1.43, "adatom's_Hirshfeld_moment_muB": 0.0, "change_in_the_work_function_eV": -0.54, "atoms_around_the_adatom_A": "Nb 0.00 0.00 0.00; Pt -1.48 -0.03 -1.99; Pt 1.48 -0.03 -1.99; Pt -1.39 2.12 -0.31; Pt 1.40 2.12 -0.31; Pt 0.00 -2.27 -1.34; Pt 0.00 2.37 -2.65; Pt 2.80 -2.35 -1.56; Pt -2.80 -2.35 -1.56"}, "saddle along the step's foot": {"energy_over_the_terrace_site_eV": -0.583, "nearest_neighbours_A": "1 Pt at 2.37, 2 Pt at 2.52, 1 Pt at 2.57", "distance_beyond_the_edge's_row_A": 3.01, "height_over_the_edge's_row_A": -0.22, "most_displaced_atom_of_the_slab": "Pt, by 0.45 Å", "adatom's_Bader_charge_e": 1.42, "adatom's_Hirshfeld_moment_muB": 0.0, "change_in_the_work_function_eV": -0.53, "adatom's_rough_share_of_the_motion_along_the_path": 0.64, "atoms_around_the_adatom_A": "Nb 0.00 0.00 0.00; Pt 0.00 0.71 -2.27; Pt -1.41 -1.61 -1.32; Pt 1.41 -1.61 -1.33; Pt 0.00 2.55 -0.27; Pt -2.80 0.67 -1.90; Pt 2.80 0.67 -1.91; Pt -2.77 2.87 -0.34; Pt 2.77 2.87 -0.35; Pt 0.00 -3.97 -1.11"}, "rearranged structure": {"energy_over_the_terrace_site_eV": -2.015, "nearest_neighbours_A": "1 Pt at 2.56, 1 Pt at 2.59, 1 Pt at 2.62, 1 Pt at 2.68, 1 Pt at 2.71, 1 Pt at 2.76, 1 Pt at 2.78, 1 Pt at 2.79", "distance_beyond_the_edge's_row_A": 0.17, "height_over_the_edge's_row_A": -0.03, "most_displaced_atom_of_the_slab": "Pt, by 2.72 Å, with its neighbours 1 Nb at 2.56, 1 Pt at 2.62, 1 Pt at 2.65, 1 Pt at 2.67 Å", "adatom's_Bader_charge_e": 1.54, "adatom's_Hirshfeld_moment_muB": 0.0, "change_in_the_work_function_eV": -0.26, "atoms_around_the_adatom_A": "Nb 0.00 0.00 0.00; Pt -1.35 -2.11 0.53; Pt -1.35 0.23 -2.20; Pt 1.40 0.24 -2.20; Pt 0.12 -2.11 -1.64; Pt -1.32 2.34 -0.30; Pt 1.37 2.38 -0.31; Pt 2.77 0.11 0.04; Pt -2.79 0.10 0.08; Pt 0.02 2.63 -2.71; Pt 2.83 -2.12 -1.52; Pt -2.83 -2.12 -1.67"}}, "clean_surface": {"work_function_eV": {"PBEsol": 5.7, "r²SCAN+rVV10": 5.69, "RPBE": 5.43}, "largest_Hirshfeld_moment_of_an_atom_muB": {"PBEsol": 0.0, "r²SCAN+rVV10": 0.25, "RPBE": 0.0}}, "free_atom": {"moment_muB": {"PBEsol": 5.0, "r²SCAN+rVV10": 5.0, "RPBE": 5.0}, "has_fractional_occupations_in": ["PBEsol"]}, "notes_on_the_results": {"doubts": ["The search met a structure in which the atom has gone beneath the surface, or displaced or reacted with its atoms, and which is 0.40 eV lower in PBEsol. So any barriers are those of a metastable adatom. In PBEsol that structure is the exchange's end.", "For the site at the brink and saddle along the step's foot, the program warned in r²SCAN+rVV10 that it couldn't confirm the electronic state as the lowest.", "The clean slab is magnetic in r²SCAN+rVV10 (up to 0.25 μB on an atom), but not in PBEsol and RPBE. That magnetism may be an error of the functional, which its values then carry."]}, "run_times": ["r²SCAN+rVV10 relaxation of a bulk metal in the DFT code (1 atoms): 10 s on 8 vCPUs (AMD EPYC).", "r²SCAN+rVV10 relaxation of a clean slab (80 atoms): 2,640 s on 16 vCPUs (AMD EPYC).", "PBEsol relaxation of a bulk metal in the DFT code (1 atoms): 7 s on 8 vCPUs (AMD EPYC).", "PBEsol relaxation of a clean slab, 2 runs (80 atoms): 131 to 319 s each on 16 vCPUs (AMD EPYC).", "search for sites and paths on the learned potential PET-MAD-S v1.6.0 (81 atoms): 593 s on 8 vCPUs (AMD EPYC).", "PBEsol single points that steer the search in the DFT code, 7 runs (81 atoms): 16 to 28 s each on one H100.", "search for sites and paths on the learned potential PET-OMAD-S v1.0.0, corrected to the DFT points so far, 5 runs (81 atoms): 123 to 255 s each on 8 vCPUs (AMD EPYC).", "PBEsol points that settle a minimum, and its search for lower states, in the DFT code, 5 runs (81 atoms): 36 to 89 s each on one H100.", "PBEsol points that settle a saddle, and its search for lower states, in the DFT code, 4 runs (81 atoms): 43 to 55 s each on one H100.", "PBEsol single point of a clean slab, with the search for lower states, in the DFT code (80 atoms): 296 s on 16 vCPUs (AMD EPYC).", "PBEsol states of a free atom in the DFT code (1 atoms): 28 s on 8 vCPUs (AMD EPYC).", "PBEsol single points for the adatom's vibrations in the DFT code, 6 runs (81 atoms): 20 to 42 s each on one H100.", "r²SCAN+rVV10 single point of a clean slab, with the search for lower states, in the DFT code (80 atoms): 978 s on 16 vCPUs (AMD EPYC).", "r²SCAN+rVV10 states of a free atom in the DFT code (1 atoms): 95 s on 8 vCPUs (AMD EPYC).", "r²SCAN+rVV10 points that settle a minimum, and its search for lower states, in the DFT code, 4 runs (81 atoms): 99 to 148 s each on one H100.", "r²SCAN+rVV10 points that settle a saddle, and its search for lower states, in the DFT code, 4 runs (81 atoms): 88 to 300 s each on one H100.", "RPBE relaxation of a bulk metal in the DFT code (1 atoms): 8 s on 8 vCPUs (AMD EPYC).", "RPBE relaxation of a clean slab, 2 runs (80 atoms): 104 to 449 s each on 16 vCPUs (AMD EPYC).", "RPBE single point of a clean slab, with the search for lower states, in the DFT code (80 atoms): 444 s on 16 vCPUs (AMD EPYC).", "RPBE states of a free atom in the DFT code (1 atoms): 17 s on 8 vCPUs (AMD EPYC).", "RPBE points that settle a minimum, and its search for lower states, in the DFT code, 4 runs (81 atoms): 41 to 52 s each on one H100.", "RPBE points that settle a saddle, and its search for lower states, in the DFT code, 4 runs (81 atoms): 50 to 65 s each on one H100."]}